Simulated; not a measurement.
{"formula": "Mg2InSbN4", "space_group": "Pmn2_1", "property": "band gap", "method": {"name": "HSE06, without phonons or spin–orbit coupling, but for the values that name the coupling", "program": "dft", "known_error": "In our tests on 150 semiconductors to which it gave 1 to 4 eV, HSE06 missed the measured gap by 0.3 eV on average, and was up to about 1 eV too narrow in ionic ones."}, "notes": ["The change that spin–orbit coupling makes to the gap is from HSE06 made self-consistent with it."], "structure": {"cell": {"a": 6.831, "b": 5.943, "c": 5.486}, "sites": [["Mg", "4b", 0.2492, 0.167, 0], ["In", "2a", 0, 0.335, 0.4988], ["Sb", "2a", 0, 0.6702, 0.9952], ["N", "2a", 0, 0.349, 0.1021], ["N", "2a", 0, 0.6778, 0.6319], ["N", "4b", 0.2355, 0.8337, 0.1176]], "relaxed_in": "r²SCAN", "starting_structure": "a calculated one from the Alexandria database"}, "values": {"band_gap_eV": 2.24, "gap_type": "direct", "valence_top_at": "Γ", "conduction_bottom_at": "Γ", "least_direct_gap_eV": 2.24, "band_gap_with_spin_orbit_eV": 2.24, "least_direct_gap_with_spin_orbit_eV": 2.24}, "ground_state": {"method": "r²SCAN", "program": "dft", "energy_above_hull_meV_per_atom": 7, "band_gap_eV": 1.53, "band_gap_with_spin_orbit_eV": 1.54, "magnetic_order": "none"}, "run_times": {"this_property": ["HSE06 single point, 2 runs (16 atoms): 22 s (3×3×3 k-mesh) and 55 s (54 k-points) on 16 vCPUs (AMD EPYC).", "HSE06+SOC single point (16 atoms, 3×3×3 k-mesh): 2.6 min on 16 vCPUs (AMD EPYC).", "Together these used 62 vCPU-minutes."]}}